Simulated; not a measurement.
{"formula": "SrCoF4", "space_group": "I4_1/a", "property": "band gap and magnetic moments under pressure", "method": {"name": "r²SCAN+U (U = 2.3 eV on Co), from cells of slightly less and more volume with the shape and atoms relaxed, at 0 K", "program": "dft", "known_error": "In our tests of r²SCAN on nine mostly stiff crystals without moments, the gap's dE/d ln V was on average 1.0 eV from the measured one and its dE/dP 7 meV per GPa, though a soft crystal's error per GPa can be many times that, and those tests say nothing of a magnet's slopes."}, "notes": ["The remaining notes are on the crystal's structure and ground state.", "In our tests on five chlorides and bromides, the gap in r²SCAN with a U was up to 1.5 eV too narrow. We have tested no fluoride, whose gap may be several eV too narrow.", "r²SCAN+U can choose the wrong magnetic order, or give one to a crystal that really has none."], "caution": "Some of these results are doubtful; see the notes after them.", "values": {"gap_slope_with_pressure_meV_per_GPa": 25.5, "gap_slope_with_log_volume_eV": -1.49, "least_direct_gap_slope_with_log_volume_eV": -1.3, "log_moment_slope_with_log_volume": 0.06, "hydrostatic_bulk_modulus_GPa": 58.3}, "structure": {"origin_choice": 2, "cell": {"a": 5.464, "c": 11.523}, "sites": [["Sr", "4a", 0, 0.25, 0.125], ["Co", "4b", 0, 0.25, 0.625], ["F", "16f", 0.175, -0.0021, 0.2856]], "relaxed_in": "r²SCAN+U (U = 2.3 eV on Co)", "starting_structure": "a calculated one from the Alexandria database"}, "ground_state": {"method": "r²SCAN+U", "program": "dft", "energy_above_hull_meV_per_atom": 37, "band_gap_eV": 4.65, "magnetic_order": "antiferromagnetic"}, "notes_on_the_results": {"notes": ["With 2% less and more volume (steps of 0.02 in ln V), and the shape and atoms relaxed, in the same magnetic order, the pressure changes by +1.21 and −1.12 GPa, which is a bulk modulus of 58.3 GPa. Each 1% of volume changes a by 0.27% and c by 0.46%.", "The r²SCAN+U gap changes by +28 meV when squeezed and by −31 meV when stretched, so dE/d ln V is −1.49 eV and dE/dP is 25.5 meV per GPa.", "The least direct gap changes by +26 meV when squeezed and by −26 meV when stretched, so its dE/d ln V is −1.30 eV and its dE/dP is 22.4 meV per GPa.", "The integral of the spin density's size, which is 0.50 μB per atom, changes by −0.13% when squeezed and by +0.12% when stretched, so d ln m/d ln V is 0.06.", "In this method a strain lowers the structure's energy, so it is mechanically unstable, and these results are for it with its symmetry kept.", "The remaining notes are on the crystal's structure and ground state.", "Another structure of this formula, one built by analogy with a form of BaCoF₄, in space group Cmc2_1, lies 9 meV per atom below the crystal."]}, "run_times": {"this_property": ["r²SCAN+U relaxation in a fixed cell, 5 runs (12 atoms, 245 k-points, spin-polarised): from 14 s (1 step) to 24 s (4 steps) on 16 vCPUs (AMD EPYC), summing to 1.7 min.", "r²SCAN+U single point with band energies, 3 runs (12 atoms, 245 k-points, bands at 27 k-points, spin-polarised): 13 to 18 s each on 16 vCPUs (AMD EPYC), summing to 46 s.", "Together these used 39 vCPU-minutes."]}}